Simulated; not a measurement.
{"formula": "TiCo", "space_group": "Pm-3m", "property": "relaxed structure and ground state", "method": {"name": "OFR2", "program": "VASP 6.6.1", "in_general": "The crystal is relaxed with density functional theory in VASP, a plane-wave PAW code, using OFR2, a meta-GGA functional that takes the density's Laplacian in place of the orbitals' kinetic energy, with spin. DFT starts from a learned potential's guess (PET-MAD or PET-OMat) where that lies near the starting structure, and from the starting structure too where the guess goes far. A few collinear magnetic orders are tried wherever a moment survives, and the relaxation keeps the starting symmetry unless such an order lowers it. All this is at 0 K, for perfectly ordered crystals, without zero-point energy, spin–orbit coupling, a Hubbard U or long-range dispersion forces. VASP gives the energies, forces and stresses, and our own optimiser moves the atoms and the cell, with the stress corrected for the finite cutoff. In our tests 14 of 17 magnets with up to four atoms gave a result, for 4 to 38 core-hours each, and most larger ones hadn't after three hours on 16 CPUs. Its stress missed its energy's slope by enough to move the volumes of elemental H, Mn and Fe by 4 to 5%, and its forces on Zr were noisy by up to 0.08 eV/Å. Two elements that it doesn't take here converged in it to energies that seem too low by over 0.1 eV per atom, and a compound could do the same.", "caveats": ["In our tests this functional took one or more elements, which it isn't run on, to energies that seem too low by over 0.1 eV per atom. A compound could do the same."]}, "values": {"volume_Å3_per_atom": 13.08, "density_g_per_cm3": 6.78, "formation_energy_eV_per_atom": -0.452, "band_gap_eV": 0.0, "magnetic_order": "ferromagnetic", "net_spin_moment_μB_per_formula_unit": 0.89, "largest_atomic_spin_moment_μB": 1.12}, "structure": {"cell": {"a": 2.969}, "sites": [["Ti", "1a", 0, 0, 0], ["Co", "1b", 0.5, 0.5, 0.5]], "relaxed_in": "OFR2", "starting_structure": "a calculated one from the Materials Project", "before_relaxation": {"space_group": "Pm-3m", "cell": {"a": 2.986}, "sites": [["Ti", "1a", 0, 0, 0], ["Co", "1b", 0.5, 0.5, 0.5]]}}, "notes_on_the_results": {"notes": ["Relaxed TiCo: space group Pm-3m, 2 atoms in the primitive cell, 13.08 Å³ per atom, 6.78 g/cm³", "Neighbours: Ti has 8 Co at 2.57 Å and 6 Ti at 2.97 Å. Co has 8 Ti at 2.57 Å and 6 Co at 2.97 Å.", "Formation energy: −0.452 eV per atom, from hcp Ti (space group P6_3/mmc) and ferromagnetic hcp Co (space group P6_3/mmc).", "Magnetism: ferromagnetic, with a net moment of 0.89 μB per formula unit (μ₀M = 0.396 T). The moments within atomic spheres, whose radii are about 0.4 of each atom's shortest bond and so grow with it, are Ti −0.09, Co 1.12 μB.", "This is the lowest state found from seven collinear starts. On the structure relaxed from parallel spins, rougher runs with fewer k-points give the states these energies in meV per Co, by the share of Co–Co pairs that are opposed: parallel, 0; 1/6 at 2.96 Å, +31; 1/3 at 2.96 Å, +62; 2/3 at 2.96 Å, +83; all at 2.96 Å (0.8 μB on Co), +91. With each relaxed and with the full k-points, the best other state lies 6.1 meV per Co higher. The best other state turns over less often than the simplest orders do, as with two layers up and two down, or unevenly, as with one spin in four. The lowest of those simplest orders lies at +62 meV per Co in the rougher runs. The list leaves out further states, from +89 up.", "Band gap (OFR2): none, so it is a metal. The density of states at the Fermi level, averaged over about 0.1 eV, is 0.67 per eV per atom. Its spin polarisation is 68%, in favour of the majority spin."]}, "run_times": {"this_calculation": ["VASP, OFR2 single point, 7 runs (light settings): from 31 s (2 atoms, 1,458 k-points) to 8.1 min (4 atoms, 1,024 k-points, spin-polarised) on 4 vCPUs, summing to 20 min.", "VASP, OFR2 single point, 3 runs (8 atoms, spin-polarised): from 5.3 min (512 k-points, light settings) to 90 min (1,728 k-points) on 16 vCPUs, summing to 1.7 h.", "The learned potential PET-OMat, finite-difference Hessian to precondition DFT's relaxation, 6 runs: from 8 s (2 atoms) to 9 s (4 atoms) on 4 vCPUs (AMD EPYC), summing to 51 s.", "VASP, OFR2 relaxation (2 atoms, 2,048 k-points, spin-polarised, 3 steps): 7.4 min on 4 vCPUs (AMD EPYC).", "VASP, OFR2 relaxation, 3 runs (spin-polarised): from 11 min (2 atoms, 6,912 k-points, 3 steps) to 28 min (8 atoms, 196 k-points, 5 steps) on 16 vCPUs, summing to 51 min.", "VASP, OFR2 relaxation (8 atoms, 1,728 k-points, spin-polarised, 10 steps): 2.7 h on 32 vCPUs (AMD EPYC).", "VASP, OFR2 relaxation, with its SCF unconverged, 2 runs (4 atoms, 2,028 k-points, spin-polarised): 41 to 50 min each on 16 vCPUs (AMD EPYC).", "VASP, check of an input that wasn't run, unfinished: 1 s on 16 vCPUs (Intel Xeon).", "VASP, OFR2 single point with band energies (2 atoms, 6,912 k-points, bands at 146 k-points, spin-polarised): 3.6 min on 16 vCPUs (AMD EPYC).", "Together these used 154 vCPU-hours."]}}